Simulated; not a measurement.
{"formula": "Sr2Ni8P", "space_group": "Amm2", "property": "plasma frequency and Fermi velocity", "method": {"name": "r²SCAN", "program": "The DFT code and BoltzTraP2 26.3.1", "known_error": "In our tests on 28 metals, its plasma frequencies missed the measured ones by 13% in the median and were mostly too high, most of all in the magnets Fe and FeSn, at 1.7 and 2.6 times the measured."}, "notes": ["BoltzTraP2 interpolated the bands from 572 irreducible k-points. The sums over the Fermi surface are at 300 K, without spin–orbit coupling. The plasma frequency is Drude's, unscreened. All electrons are taken to have one mean free path λ, which isn't calculated. Correlations that make electrons heavier are left out.", "These are the figures of the magnetic order that is given, and can change much with that order.", "The remaining notes are on the crystal's structure and ground state.", "r²SCAN can give a metal moments that are too large, or that the real one lacks, and can choose the wrong order."], "caution": "The crystal's structure or ground state is in some doubt; see the notes after the results.", "values": {"plasma_frequency_eV": 2.63, "rms_fermi_velocity_1e5_m_per_s": 2.52, "resistivity_times_mean_free_path_1e-16_ohm_m2": 20.2, "lowest_plasma_frequency_eV": 1.9, "highest_plasma_frequency_eV": 3.27, "resistivity_times_mean_free_path_along_best_axis_1e-16_ohm_m2": 13.9, "resistivity_times_mean_free_path_along_worst_axis_1e-16_ohm_m2": 32.0, "spin_polarisation_of_current_percent": 19}, "structure": {"cell": {"a": 3.92, "b": 16.78, "c": 4.875}, "sites": [["Sr", "4d", 0, 0.1178, 0], ["Ni", "2a", 0, 0, 0.4999], ["Ni", "2b", 0.5, 0, 0.8182], ["Ni", "4d", 0, 0.2103, 0.4993], ["Ni", "4e", 0.5, 0.1187, 0.4989], ["Ni", "4e", 0.5, 0.2501, 0.2514], ["P", "2b", 0.5, 0, 0.2872]], "relaxed_in": "r²SCAN", "starting_structure": "a calculated one, made by putting other elements into a structure from the Materials Project or the Crystallography Open Database and relaxing it with the learned potential PET-OMat"}, "ground_state": {"method": "r²SCAN", "program": "dft", "energy_above_hull_meV_per_atom": 109, "magnetic_order": "ferromagnetic", "kind_of_order_is_decided_in_this_method": false}, "notes_on_the_results": {"notes": ["The plasma frequency is 3.27 eV along a, 2.55 along c and 1.90 along b, with a root mean square of 2.63.", "The resistivity times λ is 13.9 × 10⁻¹⁶ Ω m² along a, 22.1 along c and 32.0 along b, with a harmonic mean of 20.2.", "The mean plasma frequency is 2.03 eV for the majority spin and 1.67 eV for the minority spin, which add in squares. In these sums the two spins have 0.20 and 0.40 states per eV and atom, with root-mean-square velocities of 3.36 and 1.97 × 10⁵ m/s. With one relaxation time, the current's spin polarisation is 19%, in favour of the majority spin.", "The remaining notes are on the crystal's structure and ground state.", "The magnetic order is undecided, since the lowest states are too close to rank with confidence."]}, "run_times": {"this_property": ["r²SCAN single point with band energies, 6 runs (11 atoms, 576 k-points, spin-polarised): from 37 s (bands at 88 k-points) to 78 s (bands at 224 k-points) on 16 vCPUs (AMD EPYC), summing to 5.8 min.", "BoltzTraP2, band interpolation and Boltzmann transport, 3 runs (11 atoms): from 6 s (16 bands, 88 irreducible k-points) to 7 s (17 bands, 572 irreducible k-points) on 4 vCPUs (Intel Xeon), summing to 19 s.", "Together these used 93 vCPU-minutes."]}}